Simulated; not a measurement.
{"material": "amorphous SiO₂/largely crystalline HfO₂ with an oxide layer of 75% W and 25% Lu", "family": "dipole layers between amorphous silica and largely crystalline hafnia", "design": {"dopant": "Lu", "codopant": "W", "share": 75}, "added_cations_1e14_per_cm2": {"Lu": 1.81, "W": 5.44}, "method": "Learned potentials made this structure. NEP89 quenched the two films, and PET-MAD relaxed them, and then, with every mass set to 25 u, melted the middle of the stack at 5000 K, held it at 3200 K for 4.5 ps, cooled it to 1400 K in 9 ps and then to 100 K, and relaxed it. r²SCAN at 500 eV (PAW, Γ point, dipole correction) then relaxed it for up to 12 steps, towards 0.12 eV/Å. Atoms tagged 0 stayed where the potentials put them, and those tagged 2 moved as one body. The undoped stacks' and crystalline oxides' values were calculated beforehand in the DFT code, with the same PAW files. A threshold shift is the vacuum step of a blank, which is the same stack with a layer of HfO₂, less this stack's.", "check_against_measurements": "This method missed its check: for six elements, differences between mean shifts were 0.32 V off, where 0.25 was allowed and predicting no change gives 0.44. That supports a large change's direction, and not its size. The other quantities are unchecked. No measured shift was compared for Lu. No measured shift was compared for W.", "limits": "There is no silicon channel, gate metal or fixed charge, and the layer was put at the interface by hand. The potentials have no explicit long-range electrostatics. PET-MAD's energies favour large dipoles more than r²SCAN's do, so it probably exaggerates differences between layers. The slab's free faces can set its gap. The melt's height is fixed by an assumed volume for each oxide, which the added thickness mostly repeats.", "note": "This is one small glass. Its step scatters from glass to glass by 0.6 to 1.2 V, depending on the layer, so only the mean of many is a prediction. A state's shares are as the DFT code divides it among the atoms, and another division would give other shares.", "zero_of_the_shifts": "The blank only adds HfO₂ to HfO₂, which should shift nothing, yet its vacuum step lies 0.26 ± 0.05 V from that of the stack with no layer, for an unknown cause. So the zero of these shifts is unsure by about that much, and those from the blank were mostly more negative than the measured ones. This layer's mean shift is negative from the blank and positive from the stack with no layer, so the calculation doesn't show which way it moves a threshold.", "threshold_shift_of_all_cells_V": {"mean": -0.038, "standard_error": 0.074, "cells": 126, "mean_from_the_stack_with_no_layer": 0.243}, "r2SCAN": {"vacuum_step_hafnia_less_silica_eV": -1.541, "slab_gap_eV": 3.036, "highest_filled_state_shares": {"O": 0.95, "Si": 0.0, "Hf": 0.05, "W": 0.0, "Lu": 0.0}, "lowest_empty_state_shares": {"O": 0.38, "Si": 0.0, "Hf": 0.03, "W": 0.58, "Lu": 0.0}, "threshold_shift_V": -0.008, "largest_force_left_eV_per_angstrom": 0.099, "dopants": {"Lu": {"effective_coordination_number": 4.23, "oxygen_bond_angstrom": 2.139, "share_of_its_oxygens_on_Si": 0.44, "share_of_its_oxygens_on_Hf": 0.22}, "W": {"effective_coordination_number": 4.76, "oxygen_bond_angstrom": 1.853, "share_of_its_oxygens_on_Si": 0.14, "share_of_its_oxygens_on_Hf": 0.57}}, "Si_O_Si_bridges": 43, "oxygens_on_one_Si": 10, "O_O_bonds": 0}, "structure_from_the_learned_potentials": {"cell_angstrom": [10.5, 10.5, 30.0], "elements": "O O Si O O O O O O O Si O O O Si Si O O Si Si O O Si Si O O Si O Si Si O Si Si Si Si Si O Si Si O Si O Si O O O O O Si O O O O O O Si O O O O O O O Si O O Si O O O O O Hf O O Hf O O O O O Hf Hf Hf O Hf O O O O Hf O O O Hf O O Hf Hf O O O O O O O Hf O O O Hf Hf Hf O O O O O O O O Hf O O O Hf Hf Hf O Hf O Hf O O Hf O O O O Hf Hf Hf O O O W Lu O Lu O O O O W O W O O W O O O O O W O O O O W O O O", "tags": "01011101001011010000100101111100011100000000010100001111011111011111100021121221221111222221221111221121121221112112212122112112122221121122122111111111111111111111111111111", "positions_angstrom": [[8.918, 8.432, 8.214], [1.434, 8.363, 12.056], [9.775, 1.052, 6.98], [7.757, 10.076, 9.979], [9.835, 8.536, 10.603], [5.506, 0.685, 10.905], [4.837, 8.443, 7.812], [9.589, 6.152, 13.527], [6.283, 1.078, 8.428], [0.777, 1.049, 6.393], [6.11, 7.206, 10.906], [5.702, 6.305, 5.384], [0.82, 0.175, 10.753], [5.06, 6.601, 9.811], [7.134, 6.383, 6.256], [0.215, 9.423, 11.595], [3.78, 4.45, 5.129], [2.109, 9.531, 5.268], [1.842, 8.138, 6.109], [5.511, 2.351, 7.782], [6.038, 6.202, 12.186], [2.535, 3.349, 7.082], [4.111, 5.93, 5.779], [8.814, 3.378, 10.272], [6.579, 3.515, 7.559], [10.019, 9.9, 12.92], [0.486, 1.389, 9.76], [3.488, 5.645, 11.953], [9.26, 6.371, 15.123], [8.486, 8.64, 9.746], [4.159, 5.885, 7.403], [8.142, 3.76, 7.281], [2.794, 3.078, 8.651], [1.471, 3.236, 13.922], [2.31, 4.635, 11.436], [10.036, 4.961, 12.507], [8.94, 2.442, 6.681], [2.239, 0.499, 5.966], [9.228, 8.556, 6.623], [8.087, 7.658, 5.854], [5.133, 6.892, 8.246], [8.111, 5.044, 6.256], [3.501, 2.99, 5.818], [4.367, 2.756, 8.851], [4.866, 2.257, 6.308], [8.472, 0.986, 14.665], [2.849, 6.98, 5.46], [4.692, 5.345, 14.442], [3.508, 9.333, 8.141], [3.264, 0.193, 7.247], [6.653, 6.576, 7.798], [2.259, 8.384, 7.678], [7.575, 7.41, 10.291], [0.854, 5.356, 11.617], [2.39, 3.458, 12.579], [4.525, 9.891, 11.067], [0.204, 7.961, 6.166], [2.5, 4.192, 9.865], [7.63, 2.248, 10.416], [9.562, 10.2, 16.654], [5.561, 8.672, 11.244], [1.819, 5.675, 17.417], [8.663, 4.085, 8.792], [6.824, 0.9, 9.967], [3.608, 9.705, 9.711], [8.84, 4.483, 11.481], [4.626, 6.142, 12.997], [1.868, 1.835, 9.082], [10.261, 2.644, 10.48], [9.102, 10.183, 6.371], [2.8, 1.732, 5.035], [9.939, 0.973, 8.6], [10.309, 8.024, 24.538], [5.01, 10.275, 21.377], [6.667, 0.406, 16.494], [6.808, 2.776, 24.54], [0.057, 4.601, 19.01], [1.562, 4.069, 24.912], [3.309, 1.301, 23.151], [3.325, 4.953, 19.6], [10.307, 9.275, 22.954], [3.309, 2.774, 24.538], [8.644, 0.963, 19.681], [10.38, 8.877, 20.867], [8.551, 7.9, 20.969], [8.384, 6.548, 19.525], [8.559, 1.63, 24.965], [3.309, 6.552, 23.153], [6.81, 6.551, 23.152], [8.557, 9.319, 24.912], [8.559, 5.438, 23.44], [8.513, 10.361, 21.353], [10.31, 6.553, 23.149], [1.558, 1.628, 24.963], [3.104, 5.873, 15.9], [5.182, 5.18, 21.276], [10.388, 7.338, 19.119], [10.338, 3.692, 20.855], [3.309, 8.025, 24.54], [5.058, 1.628, 24.964], [3.225, 7.548, 18.907], [1.655, 7.864, 20.899], [10.308, 1.302, 23.152], [6.801, 10.458, 19.289], [6.838, 5.072, 19.168], [5.059, 6.878, 24.964], [5.004, 6.255, 19.462], [6.808, 9.274, 22.956], [10.308, 4.026, 22.958], [8.415, 7.739, 17.715], [6.559, 9.029, 20.853], [0.604, 4.028, 17.043], [6.81, 8.024, 24.539], [6.63, 7.545, 19.407], [9.834, 5.203, 16.107], [5.055, 4.069, 24.913], [8.555, 4.071, 24.914], [8.024, 1.911, 18.036], [6.809, 1.302, 23.152], [4.356, 7.702, 13.398], [8.561, 6.878, 24.965], [5.059, 0.188, 23.439], [9.855, 9.803, 19.115], [1.484, 10.479, 21.273], [3.308, 4.025, 22.954], [3.68, 3.496, 20.952], [6.884, 3.9, 20.866], [1.558, 0.189, 23.437], [8.452, 2.647, 20.842], [5.058, 5.439, 23.44], [5.058, 9.319, 24.913], [8.557, 0.19, 23.439], [6.808, 4.024, 22.956], [5.452, 2.633, 20.949], [3.335, 9.16, 20.777], [1.557, 9.319, 24.91], [4.797, 7.76, 20.971], [8.681, 5.208, 21.171], [3.309, 9.273, 22.955], [10.309, 2.775, 24.54], [1.608, 6.18, 19.549], [1.558, 5.439, 23.44], [1.558, 6.878, 24.965], [1.71, 2.755, 20.993], [2.022, 9.596, 14.627], [8.158, 1.883, 16.158], [6.271, 5.158, 15.928], [7.137, 3.251, 15.697], [0.053, 0.251, 14.677], [10.448, 1.85, 19.759], [3.556, 9.876, 12.361], [5.264, 2.16, 18.084], [4.592, 9.493, 18.859], [2.633, 8.496, 13.424], [1.394, 1.738, 14.378], [9.919, 8.625, 17.394], [10.474, 3.749, 13.498], [2.204, 6.944, 14.382], [1.794, 1.369, 19.524], [3.936, 0.021, 16.861], [1.694, 2.337, 18.004], [4.719, 5.688, 17.25], [9.856, 2.519, 16.311], [3.51, 1.689, 19.893], [5.563, 0.497, 17.896], [1.962, 4.142, 15.286], [2.206, 10.118, 19.027], [10.018, 7.749, 15.704], [1.244, 5.254, 21.288], [3.17, 8.973, 17.559], [3.749, 7.874, 16.301], [7.675, 6.46, 15.332], [1.374, 8.708, 17.229]]}, "structure_after_r2SCAN": {"cell_angstrom": [10.5, 10.5, 30.0], "elements": "O O Si O O O O O O O Si O O O Si Si O O Si Si O O Si Si O O Si O Si Si O Si Si Si Si Si O Si Si O Si O Si O O O O O Si O O O O O O Si O O O O O O O Si O O Si O O O O O Hf O O Hf O O O O O Hf Hf Hf O Hf O O O O Hf O O O Hf O O Hf Hf O O O O O O O Hf O O O Hf Hf Hf O O O O O O O O Hf O O O Hf Hf Hf O Hf O Hf O O Hf O O O O Hf Hf Hf O O O W Lu O Lu O O O O W O W O O W O O O O O W O O O O W O O O", "tags": "01011101001011010000100101111100011100000000010100001111011111011111100021121221221111222221221111221121121221112112212122112112122221121122122111111111111111111111111111111", "positions_angstrom": [[8.918, 8.432, 8.214], [1.462, 8.383, 11.858], [9.775, 1.052, 6.98], [7.739, 10.053, 9.98], [9.821, 8.461, 10.529], [5.496, 0.69, 10.9], [4.837, 8.443, 7.812], [9.349, 6.234, 13.283], [6.283, 1.078, 8.428], [0.777, 1.049, 6.393], [6.055, 7.209, 10.909], [5.702, 6.305, 5.384], [0.766, 0.18, 10.734], [5.03, 6.595, 9.802], [7.134, 6.383, 6.256], [0.177, 9.381, 11.494], [3.78, 4.45, 5.129], [2.109, 9.531, 5.268], [1.842, 8.138, 6.109], [5.511, 2.351, 7.782], [5.953, 6.211, 12.186], [2.535, 3.349, 7.082], [4.111, 5.93, 5.779], [8.778, 3.358, 10.243], [6.579, 3.515, 7.559], [9.927, 9.773, 12.814], [0.471, 1.411, 9.759], [3.388, 5.746, 11.865], [8.836, 6.408, 14.818], [8.446, 8.611, 9.73], [4.159, 5.885, 7.403], [8.142, 3.76, 7.281], [2.794, 3.078, 8.651], [1.332, 3.267, 13.702], [2.223, 4.743, 11.31], [9.918, 5.045, 12.334], [8.94, 2.442, 6.681], [2.239, 0.499, 5.966], [9.228, 8.556, 6.623], [8.087, 7.658, 5.854], [5.133, 6.892, 8.246], [8.111, 5.044, 6.256], [3.501, 2.99, 5.818], [4.367, 2.756, 8.851], [4.866, 2.257, 6.308], [8.189, 1.049, 14.168], [2.849, 6.98, 5.46], [4.486, 5.337, 14.373], [3.508, 9.333, 8.141], [3.264, 0.193, 7.247], [6.653, 6.576, 7.798], [2.259, 8.384, 7.678], [7.521, 7.404, 10.292], [0.748, 5.444, 11.462], [2.29, 3.542, 12.416], [4.501, 9.914, 11.055], [0.204, 7.961, 6.166], [2.467, 4.27, 9.764], [7.624, 2.217, 10.406], [9.078, 10.298, 16.253], [5.498, 8.669, 11.244], [1.375, 5.787, 17.055], [8.663, 4.085, 8.792], [6.814, 0.88, 9.962], [3.587, 9.722, 9.705], [8.719, 4.52, 11.367], [4.522, 6.165, 12.955], [1.872, 1.849, 9.12], [10.236, 2.657, 10.484], [9.102, 10.183, 6.371], [2.8, 1.732, 5.035], [9.939, 0.973, 8.6], [9.805, 8.185, 24.11], [4.509, 10.453, 20.937], [6.259, 0.518, 16.022], [6.304, 2.938, 24.112], [-0.392, 4.71, 18.62], [1.058, 4.231, 24.484], [2.805, 1.462, 22.723], [2.827, 5.117, 19.229], [9.803, 9.437, 22.526], [2.805, 2.936, 24.11], [8.177, 1.116, 19.231], [9.902, 9.027, 20.468], [8.089, 8.058, 20.581], [7.908, 6.71, 19.144], [8.055, 1.792, 24.536], [2.805, 6.713, 22.724], [6.306, 6.712, 22.724], [8.053, 9.481, 24.484], [8.055, 5.6, 23.012], [7.976, 10.529, 20.918], [9.806, 6.715, 22.72], [1.054, 1.79, 24.534], [2.793, 5.912, 15.635], [4.718, 5.341, 20.838], [9.885, 7.461, 18.702], [9.857, 3.822, 20.447], [2.805, 8.186, 24.111], [4.554, 1.79, 24.536], [2.732, 7.719, 18.554], [1.152, 8.012, 20.503], [9.804, 1.464, 22.724], [6.337, 10.622, 18.823], [6.42, 5.2, 18.651], [4.555, 7.04, 24.536], [4.509, 6.444, 19.069], [6.304, 9.436, 22.528], [9.804, 4.187, 22.53], [7.89, 7.933, 17.352], [6.079, 9.226, 20.43], [0.202, 4.106, 16.68], [6.306, 8.185, 24.111], [6.152, 7.679, 19.061], [9.343, 5.226, 15.816], [4.551, 4.231, 24.485], [8.051, 4.232, 24.486], [7.677, 2.022, 17.54], [6.305, 1.463, 22.724], [4.238, 7.72, 13.389], [8.057, 7.04, 24.536], [4.555, 0.35, 23.011], [9.409, 9.96, 18.719], [0.983, 10.64, 20.854], [2.804, 4.186, 22.526], [3.194, 3.655, 20.539], [6.396, 4.06, 20.42], [1.054, 0.35, 23.009], [7.947, 2.806, 20.37], [4.554, 5.6, 23.012], [4.554, 9.48, 24.484], [8.053, 0.351, 23.011], [6.304, 4.185, 22.528], [4.968, 2.794, 20.545], [2.865, 9.281, 20.365], [1.053, 9.481, 24.482], [4.318, 7.934, 20.598], [8.165, 5.36, 20.768], [2.805, 9.435, 22.527], [9.805, 2.936, 24.112], [1.121, 6.321, 19.14], [1.054, 5.601, 23.012], [1.054, 7.04, 24.536], [1.242, 2.879, 20.616], [1.817, 9.629, 14.48], [7.828, 1.934, 15.655], [6.052, 5.17, 15.981], [6.835, 3.323, 15.199], [-0.172, 0.383, 14.451], [9.981, 1.984, 19.407], [3.519, 9.943, 12.343], [4.883, 2.316, 17.584], [4.179, 9.614, 18.404], [2.542, 8.554, 13.305], [1.286, 1.746, 14.069], [9.443, 8.735, 17.02], [10.352, 3.834, 13.319], [1.962, 6.957, 14.121], [1.322, 1.492, 19.156], [3.495, 0.18, 16.433], [1.166, 2.384, 17.592], [4.31, 5.838, 17.044], [9.548, 2.55, 15.824], [3.036, 1.918, 19.395], [5.129, 0.639, 17.398], [1.723, 4.146, 15.094], [1.797, 10.262, 18.648], [9.589, 7.77, 15.425], [0.743, 5.397, 20.879], [2.725, 9.124, 17.151], [3.402, 7.968, 16.013], [7.25, 6.498, 14.996], [0.91, 8.858, 16.878]]}, "run_times": ["melt and quench of 2 cells with the learned potential PET-MAD, 64 runs (173 atoms): 2,756 to 6,761 s each on 4 vCPUs (AMD EPYC, Intel Xeon).", "r²SCAN relaxation, 127 runs (173 atoms): 136 to 1,190 s each on 16 vCPUs (AMD EPYC, Intel Xeon).", "HSE06 single point, 4 runs (173 atoms): 491 to 932 s each on 16 vCPUs (AMD EPYC, Intel Xeon)."]}